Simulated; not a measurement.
{"formula": "LaCoN3", "space_group": "P-1", "property": "refractive index and optical absorption", "method": {"name": "r²SCAN by independent particles, moved to HSE06's gap, without excitons, local fields, phonons or spin–orbit coupling", "program": "dft"}, "notes": ["The onsets share the error of HSE06's gap. In our tests on eight compounds of Cr, Fe, Co or Ni without moments, HSE06's gap was always wider than the measured one, by 0.5 to 2.3 eV, about as much as it lay above plain r²SCAN's.", "Coordinates of k are in the reciprocal axes of the conventional cell.", "The remaining notes are on the crystal's structure and ground state.", "r²SCAN puts the magnetic metals Cr, Fe and Co too low in energy beside many of their compounds, so this crystal's energy above the hull may be too high."], "caution": "Some of these results are doubtful; see the notes after them.", "structure": {"cell": {"a": 4.356, "b": 5.389, "c": 6.375, "alpha": 73.1, "beta": 75.31, "gamma": 76.19}, "sites": [["La", "2i", 0.2322, 0.3191, 0.2375], ["Co", "2i", 0.1637, 0.1007, 0.8487], ["N", "2i", 0.1659, 0.7422, 0.9506], ["N", "2i", 0.2565, 0.7438, 0.4241], ["N", "2i", 0.4812, 0.2127, 0.6702]], "relaxed_in": "r²SCAN", "starting_structure": "a calculated one from the Alexandria database"}, "values": {"refractive_index_at_long_wavelengths": 3.66, "electronic_permittivity": 13.4, "refractive_index_at_589_nm": 4.2, "refractive_index_at_589_nm_by_polarisation": {"at 20° from b": 2.84, "at 25° from c": 3.46, "at 38° from a": 5.74}, "birefringence_at_long_wavelengths": 1.917, "birefringence_at_589_nm": 2.891, "abbe_number": null, "onset_of_direct_absorption_at_1_per_μm_eV": 1.19, "onset_above_band_gap_eV": 0.27, "onset_of_direct_absorption_at_10_per_μm_eV": 1.63, "direct_absorption_at_589_nm_per_μm": 39, "efficiency_of_an_ideal_solar_cell_0.5_μm_thick_by_direct_absorption_percent": 23.4}, "ground_state": {"method": "r²SCAN", "program": "dft", "energy_above_hull_meV_per_atom": 38, "magnetic_order": "none"}, "notes_on_the_results": {"notes": ["The shift to HSE06's gap, of 0.83 eV, is probably set by d or f levels. It would then be false for the other transitions, and this spectrum far from the real one.", "Every transition is moved up by 0.83 eV, which makes the least direct gap 1.19 eV, as in HSE06. The band gap in HSE06 is 0.93 eV, and without phonons nothing is absorbed between the two.", "The transition across r²SCAN's least direct gap, at a point near k = (0.14, −0.25, 0.33), is weak: its Kane energy 2|p|²/m is 0.09 eV, as a mean over polarisations. No transition at that point up to 3.0 eV higher has a mean Kane energy of 1 eV.", "Some polarisation reaches 1 per μm at 1.19 eV, and at 1.28 eV all of them do, a spread of 0.10 eV. The first polarisation lies at 50° from b and the last at 5° from c, 88° apart.", "Up to 8 eV, the mean ε₂, smoothed by 0.1 eV, has peaks of 19 at 2.5 eV and 5.8 at 5.5 eV.", "Light of 589 nm lies above the direct gap, so the index there is the real part of a complex one, which we haven't tested and which can change fast with the wavelength. The mean index doesn't rise from 656 nm to 486, where it is 4.61 and 3.97, so it has no Abbe number.", "Sunlight (AM1.5G) offers 51.8 mA/cm² above the band gap of 0.93 eV, of which a film 500 nm thick on a mirror, with no reflection at its front, absorbs 40.1 by direct transitions. With only the radiative loss of a perfect absorber with that gap, a film's efficiency would be 23.4%. That is as uncertain as the absorption near the edge.", "The shift exceeds the gap that it corrects, so the strength of the absorption near the edge is uncertain. r²SCAN misplaces the f levels of La, so the transitions from or to them are unreliable.", "If this gap lies between the filled and the empty d levels of Co, HSE06 may overstate it, since in pyrite it sets such levels over 1 eV farther apart than GW does (Zhang and Jiang, 2021, Front. Chem. 9, 747972). The onsets would then be too high, and the index too low.", "The remaining notes are on the crystal's structure and ground state.", "The crystal's relaxation moved far from the starting structure.", "In r²SCAN, a gap as narrow as this crystal's is often half the real one, or less."], "on_the_method": {"known_error": "In our test on pyrite, in which so large a shift was set by d levels, this method put the edge of absorption over 1 eV too high."}}, "run_times": {"this_property": ["HSE06 single point with band energies (10 atoms, 120 k-points, bands at 9 k-points): 29 s on 16 vCPUs (AMD EPYC).", "HSE06 single point (10 atoms, 120 k-points): 27 s on 16 vCPUs (AMD EPYC).", "r²SCAN single point with independent-particle optics (10 atoms, 240 k-points, 120-point k-mesh for the optics, 108 bands, k·p interpolation between the k-points): 25 s on 16 vCPUs (AMD EPYC).", "r²SCAN single point with independent-particle optics (10 atoms, 240 k-points, 1 k-point for the optics, 47 empty bands): 17 s on 16 vCPUs (AMD EPYC).", "Together these used 26 vCPU-minutes."]}}